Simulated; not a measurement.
{"formula": "Mg2TaN3", "space_group": "C2/m", "property": "large polarons", "method": {"name": "r²SCAN, by Fröhlich's model and Feynman's solution of it, from the band masses, the Born charges and the vibrations at Γ", "program": "dft", "known_error": "In our tests on six simple semiconductors and halides, the electrons' coupling lay within 20% of the value that follows from measurements in five (listed by Devreese, arXiv:cond-mat/0004497) and was half of it in CuCl (whose measured phonon we took from memory), and holes, edges of d or f bands and compounds of Pb, Bi or Po weren't tested."}, "notes": ["Spin–orbit coupling is left out. Where an edge is made of the levels of Ta, other than s levels, it can change that carrier's mass severalfold, and the other values change with the mass.", "Masses are in electron masses, at the polar phonons' energy from each band edge, and α is the Fröhlich coupling. The model leaves out short-range forces, which can trap a carrier whatever its α.", "Here k is in the reciprocal vectors of the cell that is given.", "The remaining notes are on the crystal's structure and ground state.", "The gap in r²SCAN is typically 20 to 30% too narrow, by our tests."], "structure": {"cell": {"a": 5.35, "b": 9.251, "c": 5.352, "beta": 109.66}, "sites": [["Mg", "2a", 0, 0, 0], ["Mg", "2d", 0, 0.5, 0.5], ["Mg", "4g", 0, 0.3372, 0], ["Ta", "4h", 0, 0.168, 0.5], ["N", "4i", 0.2309, 0, 0.7377], ["N", "8j", 0.2478, 0.1742, 0.2672]], "relaxed_in": "r²SCAN", "starting_structure": "a guess, made by putting other elements into another crystal's structure, and relaxing or resizing it with learned potentials"}, "values": {"electron_frohlich_coupling": 1.09, "electron_polaron_binding_meV": 86, "electron_polaron_mass_m_e": 0.54, "hole_frohlich_coupling": 1.45, "hole_polaron_binding_meV": 115, "hole_polaron_mass_m_e": 1.1, "mean_longitudinal_polar_phonon_meV": 78}, "ground_state": {"method": "r²SCAN", "program": "dft", "energy_above_hull_meV_per_atom": 0, "magnetic_order": "none"}, "notes_on_the_results": {"notes": ["ε∞ is 7.31 and ε₀ is 57.8, and 1/ε∞ − 1/ε₀, as a mean over directions, is 0.118. The longitudinal polar modes that screen most lie between 54 and 89 meV.", "Electrons, at the zone-boundary point k = (0, 1, 0): the conductivity mass is 0.44, and α uses ⟨√m⟩² = 0.46. Summed over the polar modes, α is 1.09, and with a mean phonon of 78 meV the length √(ħ/2mω) is 10.3 Å. The polaron is bound by 85.8 meV, and its mass is 0.54. With the band's anisotropy, the coupling adds to the polaron's mass, to first order, as α = 1.21 would in a round band. By direction and band, the masses run from about 0.31 to 1.3 or more, so one mass stands for them only roughly.", "Holes, at Γ: the conductivity mass is 0.85, and α uses ⟨√m⟩² = 0.82, over 2 bands. Summed over the polar modes, α is 1.45, and with a mean phonon of 78 meV the length √(ħ/2mω) is 7.8 Å. The polaron is bound by 115 meV, and its mass is 1.1. With the band's anisotropy, the coupling adds to the polaron's mass, to first order, as α = 1.62 would in a round band. By direction and band, the masses run from about 0.24 to 2.5 or more, so one mass stands for them only roughly.", "Each band within 0.12 eV of an edge is calculated out to 0.4 Å⁻¹ from it, and interpolated smoothly between the calculated directions. The conductivity mass is from the carriers' mean squared speed in those bands, by Boltzmann's weights. Their kT is set to two fifths of the phonons' energy, so that a parabolic band's current would be carried at that energy.", "For the coupling and the range of masses, a band is taken as a parabola in each direction, which understates α and the polaron's mass where it flattens further out. Where it doesn't reach the phonons' energy, the parabola is fitted where it comes nearest to that, and is rough. In the coupling, a split-off band counts by its Boltzmann factor at 300 K, or is left out if it's over 0.04 eV away and flat in some direction. A polaron's mass is the conductivity mass times the factor that Feynman's whole solution gives for the ellipsoid that best fits its band."]}, "run_times": {"this_property": ["r²SCAN DFPT Γ-point phonons, permittivity and Born charges with their ground state (12 atoms, 5×5×5 k-mesh, 6×6×6 k-mesh for the field's response in a reduced basis): 4.0 min on 16 vCPUs (AMD EPYC).", "r²SCAN single point with band energies, 2 runs (12 atoms, 84 k-points, bands at 105 k-points): 7 s each on 4 vCPUs (AMD EPYC).", "Together these used 64 vCPU-minutes."]}}